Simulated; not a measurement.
{"formula": "La2Zn2Al", "space_group": "Cmmm", "property": "electric field gradients and quadrupole couplings", "method": {"name": "r²SCAN", "program": "dft", "known_error": "In our tests on 74 crystals, 83 quadrupole couplings of various elements lay typically 10% from the measured ones, and within 25% four times in five, though small ones can be far off."}, "notes": ["The gradients are for atoms at rest. Vzz is the tensor's principal value of largest size. A coupling is the size of eQVzz/h, for the isotope's tabulated quadrupole moment Q (Stone, IAEA, INDC(NDS)-0833, 2021)."], "caution": "Some of these results are doubtful; see the notes after them.", "structure": {"cell": {"a": 4.559, "b": 13.854, "c": 3.87}, "sites": [["La", "4i", 0, 0.1163, 0], ["Zn", "4j", 0, 0.3, 0.5], ["Al", "2c", 0.5, 0, 0.5]], "relaxed_in": "r²SCAN", "starting_structure": "a guess, made by putting other elements into a known structure and scaling its cell"}, "values": {"sites": {"La": {"Vzz_1e21_V_per_m2": 15.6, "asymmetry": 0.02, "isotope": "139La", "quadrupole_coupling_size_MHz": 77.7, "highest_NQR_line_MHz": 16.7}, "Zn": {"Vzz_1e21_V_per_m2": 5.31, "asymmetry": 0.22, "isotope": "67Zn", "quadrupole_coupling_size_MHz": 15.7, "highest_NQR_line_MHz": 4.65}, "Al": {"Vzz_1e21_V_per_m2": 2.09, "asymmetry": 0.17, "Vzz_axis": "along c", "isotope": "27Al", "quadrupole_coupling_size_MHz": 7.42, "highest_NQR_line_MHz": 2.21}}}, "ground_state": {"method": "r²SCAN", "program": "dft", "energy_above_hull_meV_per_atom": 47, "magnetic_order": "none"}, "notes_on_the_results": {"notes": ["By Löwdin's projections, Al's p orbital along the axis of Vzz holds 0.71 electrons, and the two across it 0.90 each on average. These counts move charge from anions to cations, so they compare only between sites with like neighbours, and to about 0.03 electron. In our tests an imbalance of under 0.2 electron followed the gradient poorly.", "At La and Zn, a coarser mesh of k-points may change the gradient by up to a quarter, or by 0.04 × 10²¹ V/m² where it is small.", "The remaining notes are on the crystal's structure and ground state.", "Another structure of this formula, one from Alexandria in space group C2/m, lies 19 meV per atom below the crystal."]}, "run_times": {"this_property": ["r²SCAN single point with electric field gradients (5 atoms, 3,300 k-points): 24 s on 16 vCPUs (Intel Xeon).", "r²SCAN single point with electric field gradients (5 atoms, 1,500 k-points): 23 s on 4 vCPUs (Intel Xeon).", "r²SCAN single point (5 atoms, 756 k-points): 54 s on 4 vCPUs (Intel Xeon).", "Together these used 12 vCPU-minutes."]}}